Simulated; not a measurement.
{"formula": "YFeB14", "space_group": "Imma", "property": "Bader charges", "method": {"name": "r²SCAN, with Bader's analysis of the density", "program": "our DFT code", "known_error": "In our tests on over 100 crystals, our DFT code's and VASP's mean charges of an element differed by 0.01 e in the median, and by about 0.3 e at most, in perchlorates, where our DFT code's match a calculation with all the electrons."}, "notes": ["Sites are numbered by element in the order of the structure's list, and are given only where an element's atoms differ by 0.05 e or more.", "A Bader charge is not an oxidation state: in a salt it's usually smaller, and in an alloy it also counts how the atoms share the space.", "Our own script averages the atoms' charges, and gives any maximum of the density on a bond between two like atoms of a non-metal or metalloid to those atoms.", "Electrons between the atoms, as in an electride, count as an atom's unless the density has a maximum there.", "The remaining notes are on the crystal's structure and ground state.", "r²SCAN puts the magnetic metals Cr, Fe and Co too low in energy beside many of their compounds, so one that has been made can seem unstable, most of all where that element is among its competing phases.", "r²SCAN can give a metal moments that are too large, or that the real one lacks, and can choose the wrong order."], "structure": {"cell": {"a": 5.849, "b": 10.561, "c": 8.258}, "sites": [["Y", "4e", 0, 0.25, 0.6343], ["Fe", "4c", 0.25, 0.25, 0.25], ["B", "8h", 0, 0.0879, 0.1686], ["B", "8h", 0, 0.1374, 0.3708], ["B", "8h", 0, 0.1668, 0.9651], ["B", "16j", 0.1605, 0.0602, 0.8387], ["B", "16j", 0.2482, 0.0793, 0.0468]], "relaxed_in": "r²SCAN", "starting_structure": "a calculated one from the Alexandria database"}, "values": {"mean_charges_e": {"Y": 1.81, "Fe": 0.87, "B": -0.19}, "charges_of_unlike_sites_e": {"B1": -0.2, "B2": -0.36, "B3": -0.08, "B4": -0.22, "B5": -0.13}, "mean_basin_volumes_Å3": {"Y": 13.4, "Fe": 8.8, "B": 7.5}}, "ground_state": {"method": "r²SCAN", "program": "our DFT code", "energy_above_hull_meV_per_atom": 68, "magnetic_order": "antiferromagnetic"}, "run_times": {"this_property": ["Our DFT code, r²SCAN single point with Bader charges (64 atoms, 200 k-points, spin-polarised): 1.9 min on 16 vCPUs (AMD EPYC)."]}}